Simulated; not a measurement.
{"formula": "YCo2B2C", "space_group": "I4/mmm", "property": "relaxed structure and formation energy", "method": {"name": "r²SCAN", "program": "dft", "known_error": "On magnetic metals in our tests, it missed measured formation enthalpies by 0.08 eV per atom and volumes by 2% on average. Its competing phases and elements may have used any of our builds. Put on one zero, their energies agreed within 0.13 meV per atom in nine of ten, but about one magnetic run in fifty ended in another state."}, "notes": ["A learned potential took the relaxation's first steps, and DFT finished it. No distortion of lower symmetry was looked for, except any that an order of spins or orbitals brings, so the crystal may be unstable against one.", "The hull is built from a list of measured and predicted phases of these elements, in the same method. Most of those were relaxed by a learned potential and then loosely by DFT, which in a few left the potential's cell as it was.", "In our tests the cohesive energies of 22 transition metals missed by 0.4 eV per atom on average, and a compound carries its elements' errors in proportion.", "The states at the Fermi level are averaged over about 0.1 eV.", "Our list of phases has no other structure of this formula, so none was compared.", "The relaxed crystal is itself among the listed phases, one from the Materials Project.", "r²SCAN puts the magnetic metals Cr, Fe and Co too low in energy beside many of their compounds, so one that has been made can seem unstable, most of all where that element is among its competing phases. In our tests, the formation energies of CoSb, Co₂P, Zr₂Co, HfCo₂, FeGe, FeSi and Cr₃Si lay about 0.1 to 0.2 eV per atom above measured ones, but those of Pt's alloys with Cr or Fe (CrPt₃, FePt, FePt₃ and Fe₃Pt) lay about as far below.", "r²SCAN can give a metal moments that are too large, or that the real one lacks, and can choose the wrong order."], "values": {"formation_energy_eV_per_atom": -0.423, "energy_above_hull_meV_per_atom": 31, "cohesive_energy_eV_per_atom": 6.02, "band_gap_eV": 0.0, "states_at_fermi_level_per_eV_per_atom": 0.4, "unenhanced_sommerfeld_coefficient_mJ_per_K2_per_mol_of_atoms": 0.95, "density_g_per_cm3": 6.2, "volume_Å3_per_atom": 10.73, "magnetic_order": "antiferromagnetic", "kind_of_order_is_decided_in_this_method": true, "net_moment_μB_per_formula_unit": 0.0, "dimensions_of_bonding": 3, "is_polar": false, "nearest_neighbours_Å": {"B–C": 1.5, "Co–B": 2.08, "Y–C": 2.47}, "neighbours": {"Y": "4 C at 2.47 Å, 8 B at 2.89 Å, 8 Co at 3.16 Å and 4 Y at 3.49 Å", "Co": "4 B at 2.08 Å, 4 Co at 2.47 Å and 4 Y at 3.16 Å [CoB₄ tetrahedron, angles 107 to 114°]", "B": "1 C at 1.50 Å and 4 Co at 2.08 Å", "C": "2 B at 1.50 Å (180° apart) and 4 Y at 2.47 Å"}, "lowest_mixture_of_other_formulas": [{"formula": "YCo4B4", "space_group": "P4_2/n", "share_of_atoms": 0.5, "formation_energy_eV_per_atom": -0.441, "structure_is_by_analogy": true}, {"formula": "YCoC2", "space_group": "Cc", "share_of_atoms": 0.222, "formation_energy_eV_per_atom": -0.387, "structure_is_by_analogy": true}, {"formula": "YB2C2", "space_group": "P4/mbm", "share_of_atoms": 0.139, "formation_energy_eV_per_atom": -0.537, "structure_is_from": "the Materials Project"}, {"formula": "YCo2B2", "space_group": "I4/mmm", "share_of_atoms": 0.139, "formation_energy_eV_per_atom": -0.526, "structure_is_from": "the Materials Project"}], "energy_above_that_mixture_meV_per_atom": 31}, "structure": {"cell": {"a": 3.494, "c": 10.543}, "sites": [["Y", "2a", 0, 0, 0], ["Co", "4d", 0, 0.5, 0.25], ["B", "4e", 0, 0, 0.3575], ["C", "2b", 0, 0, 0.5]], "relaxed_in": "r²SCAN", "before_relaxation": {"source": "a calculated one from the Materials Project", "space_group": "I4/mmm", "cell": {"a": 3.538, "c": 10.372}, "sites": [["Y", "2a", 0, 0, 0], ["Co", "4d", 0, 0.5, 0.25], ["B", "4e", 0, 0, 0.3545], ["C", "2b", 0, 0, 0.5]]}}, "notes_on_the_results": {"notes": ["Through its 4 C, Y shares edges with 4 Y, and corners with 4 Y (Y–C–Y 180°). That count leaves out Co and B.", "The formation energy is relative to hcp Y (ferromagnetic in r²SCAN, unlike the real metal; the moments lower that metal by about 40 meV per Y atom), ferromagnetic fcc Co (lower in r²SCAN than its usual form), α-rhombohedral B and graphite."]}, "run_times": {"relaxation_and_ground_state": ["The learned potential PET-OMat, first guess at the structure, which DFT may not use (6 atoms): 11 s on 4 vCPUs (AMD EPYC).", "r²SCAN single point, 6 runs: from 7 s (6 atoms, 147 k-points, spin-polarised) to 17 s (6 atoms, 1,600 k-points, spin-polarised) on 4 vCPUs (AMD EPYC), summing to 70 s.", "r²SCAN single point, 4 runs (12 atoms, spin-polarised): from 10 s to 18 s (both of those: 400 k-points, light settings) on 16 vCPUs (AMD EPYC), summing to 52 s.", "r²SCAN relaxation (6 atoms, 576 k-points, spin-polarised, 6 steps): 21 s on 4 vCPUs (AMD EPYC).", "r²SCAN relaxation, 2 runs (12 atoms, 288 k-points, spin-polarised): 13 s (5 steps) and 26 s (10 steps) on 16 vCPUs (AMD EPYC).", "r²SCAN single point, 2 runs (spin-polarised, light settings): 54 s (6 atoms, 800 k-points) and 2.1 min (12 atoms, 392 k-points) on 4 vCPUs (AMD EPYC).", "r²SCAN single point (12 atoms, 400 k-points, spin-polarised, light settings): 35 s on 16 vCPUs (AMD EPYC).", "r²SCAN single point with band energies (12 atoms, 726 k-points, bands at 164 k-points, spin-polarised): 16 s on 16 vCPUs (AMD EPYC).", "Together these used 57 vCPU-minutes."]}}